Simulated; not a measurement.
{"formula": "Cu2GeTe2", "space_group": "C2/c", "property": "electric field gradients and quadrupole couplings", "method": {"name": "r²SCAN+rVV10", "program": "dft", "known_error": "In our tests on 74 crystals, 83 quadrupole couplings of various elements lay typically 10% from the measured ones, and within 25% four times in five, though small ones can be far off."}, "notes": ["The gradients are for atoms at rest. Vzz is the tensor's principal value of largest size. A coupling is the size of eQVzz/h, for the isotope's tabulated quadrupole moment Q (Stone, IAEA, INDC(NDS)-0833, 2021). A site's number counts its element's sites in the structure's order.", "Spin–orbit coupling is left out, which can move the gradients at and beside Te. In our tests it moved some heavy elements' by next to nothing, and Bi's in Bi₂Se₃ by over half.", "The remaining notes are on the crystal's structure and ground state.", "r²SCAN+rVV10 puts Cu's and Ag's filled d levels too high, so such a compound's gap is typically 0.6 to 1.1 eV too narrow, and can close."], "caution": "Some of these results are doubtful; see the notes after them.", "structure": {"cell": {"a": 8.145, "b": 12.682, "c": 5.893, "beta": 128.71}, "sites": [["Cu", "8f", 0.1797, 0.0223, 0.0855], ["Ge", "4e", 0, 0.4043, 0.25], ["Te", "4e", 0, 0.1389, 0.25], ["Te", "4e", 0, 0.6314, 0.25]], "relaxed_in": "r²SCAN+rVV10", "starting_structure": "a calculated one from the Alexandria database"}, "values": {"sites": {"Cu": {"Vzz_1e21_V_per_m2": 4.83, "asymmetry": 0.34, "Vzz_axis": "at 79° to its shortest bond (to Cu)", "isotope": "63Cu", "quadrupole_coupling_size_MHz": 25.7, "highest_NQR_line_MHz": 13.1}, "Ge": {"Vzz_1e21_V_per_m2": -5.65, "asymmetry": 0.83, "isotope": "73Ge", "quadrupole_coupling_size_MHz": 26.8, "highest_NQR_line_MHz": 4.2}, "Te1": {"Vzz_1e21_V_per_m2": -14.3, "asymmetry": 0.05}, "Te2": {"Vzz_1e21_V_per_m2": -15.8, "asymmetry": 0.06}}}, "ground_state": {"method": "r²SCAN+rVV10", "program": "dft", "energy_above_hull_meV_per_atom": 133, "magnetic_order": "none"}, "notes_on_the_results": {"notes": ["By Löwdin's projections, Cu's d orbitals hold 9.78 electrons, and dxy + dx²−y² − (dxz + dyz)/2 − dz² is −0.06, with z along the axis of Vzz. These counts move charge from anions to cations, so they compare only between sites with like neighbours, and to about 0.03 electron. A positive imbalance makes Vzz more positive, but uneven p orbitals, which aren't counted, often outweigh it.", "At Ge, Te1 and Te2, a coarser mesh of k-points may change the gradient by up to a quarter, or by 0.04 × 10²¹ V/m² where it is small.", "Where the asymmetry is near 1, Vzz's sign and axis say little."]}, "run_times": {"this_property": ["r²SCAN+rVV10 single point with electric field gradients, 2 runs (10 atoms): 48 s (1,755 k-points) and 58 s (825 k-points) on 16 vCPUs (Intel Xeon).", "r²SCAN+rVV10 single point (10 atoms, 384 k-points): 15 s on 16 vCPUs (AMD EPYC).", "Together these used 32 vCPU-minutes."]}}